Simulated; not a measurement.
{"formula": "SrY2Te4", "space_group": "Pnma", "property": "Bader charges", "method": {"name": "r²SCAN+rVV10, with Bader's analysis of the density", "program": "our DFT code", "known_error": "In our tests on over 100 crystals, our DFT code's and VASP's mean charges of an element differed by 0.01 e in the median, and by about 0.3 e at most, in perchlorates, where our DFT code's match a calculation with all the electrons."}, "notes": ["Sites are numbered by element in the order of the structure's list, and are given only where an element's atoms differ by 0.05 e or more.", "A Bader charge is not an oxidation state: in a salt it's usually smaller, and in an alloy it also counts how the atoms share the space.", "Our own script averages the atoms' charges, and gives any maximum of the density on a bond between two like atoms of a non-metal or metalloid to those atoms.", "The values leave out spin–orbit coupling.", "The remaining notes are on the crystal's structure and ground state.", "Without spin–orbit coupling, a narrow gap in r²SCAN+rVV10 of a compound of Sb, Te, Hg or Tl can be too wide as well as too narrow.", "With spin–orbit coupling a gap in r²SCAN+rVV10 is usually too narrow, so it needn't be nearer the real one than the gap without."], "caution": "The crystal's structure or ground state is in some doubt; see the notes after the results.", "values": {"mean_charges_e": {"Sr": 1.51, "Y": 1.87, "Te": -1.31}, "charges_of_unlike_sites_e": {"Te1": -1.3, "Te2": -1.35, "Te3": -1.33, "Te4": -1.28}, "mean_basin_volumes_Å3": {"Sr": 21.0, "Y": 16.4, "Te": 46.3}}, "structure": {"cell": {"a": 13.608, "b": 4.398, "c": 15.959}, "sites": [["Sr", "4c", 0.2405, 0.25, 0.1701], ["Y", "4c", 0.0569, 0.25, 0.3883], ["Y", "4c", 0.0869, 0.25, 0.9063], ["Te", "4c", 0.0957, 0.25, 0.5763], ["Te", "4c", 0.2971, 0.25, 0.8305], ["Te", "4c", 0.371, 0.25, 0.5363], ["Te", "4c", 0.4677, 0.25, 0.2853]], "relaxed_in": "r²SCAN+rVV10", "starting_structure": "a calculated one from the Alexandria database"}, "ground_state": {"method": "r²SCAN+rVV10", "program": "our DFT code", "energy_above_hull_meV_per_atom": 0, "magnetic_order": "none"}, "notes_on_the_results": {"notes": ["The remaining notes are on the crystal's structure and ground state.", "The ground state's band edges weren't searched for again with spin–orbit coupling, so its gap with that may be too wide."]}, "run_times": {"this_property": ["Our DFT code, r²SCAN+rVV10 single point with Bader charges (28 atoms, 60 k-points): 40 s on 16 vCPUs (AMD EPYC)."]}}